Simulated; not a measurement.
{"formula": "Rb2ScNpTe4", "space_group": "P2/m", "property": "Bader charges", "method": {"name": "r²SCAN+rVV10, with Bader's analysis of the density", "program": "our DFT code", "known_error": "In our tests on over 100 crystals, our DFT code's and VASP's mean charges of an element differed by 0.01 e in the median, and by about 0.3 e at most, in perchlorates, where our DFT code's match a calculation with all the electrons."}, "notes": ["A Bader charge is not an oxidation state: in a salt it's usually smaller, and in an alloy it also counts how the atoms share the space.", "Our own script averages the atoms' charges, and gives any maximum of the density on a bond between two like atoms of a non-metal or metalloid to those atoms.", "The values leave out spin–orbit coupling.", "The remaining notes are on the crystal's structure and ground state.", "A partly filled 5f shell has several states in r²SCAN, and a calculation can end in one that is up to 0.1 eV per atom above the lowest, with another gap and another ranking of the magnetic orders.", "The ground state's moments on neptunium are the spins alone, without the orbital moments that spin–orbit coupling brings. The real moments on neptunium, and their order, may be quite different, or they may vanish.", "The ground state's two gaps alone don't show whether spin–orbit coupling has inverted the bands.", "With moments on an open 5f shell, the gap in r²SCAN+rVV10 was typically one to two thirds of HSE06's in our tests, both without spin–orbit coupling, which may narrow them.", "With spin–orbit coupling a gap in r²SCAN+rVV10 is usually too narrow, unless the bands are inverted, so it needn't be nearer the real one than the gap without.", "r²SCAN+rVV10 can choose the wrong magnetic order, or give one to a crystal that really has none."], "values": {"mean_charges_e": {"Rb": 0.77, "Sc": 1.73, "Np": 1.67, "Te": -1.24}, "mean_basin_volumes_Å3": {"Rb": 29.7, "Sc": 12.5, "Np": 23.8, "Te": 48.6}}, "structure": {"cell": {"a": 7.727, "b": 4.456, "c": 8.809, "beta": 106.99}, "sites": [["Rb", "1a", 0, 0, 0], ["Rb", "1e", 0.5, 0.5, 0], ["Sc", "1f", 0, 0.5, 0.5], ["Np", "1g", 0.5, 0, 0.5], ["Te", "2m", 0.2168, 0, 0.6951], ["Te", "2n", 0.2501, 0.5, 0.2979]], "relaxed_in": "r²SCAN+rVV10", "starting_structure": "a calculated one from the Alexandria database"}, "ground_state": {"method": "r²SCAN+rVV10", "program": "our DFT code", "energy_above_hull_meV_per_atom": 18, "magnetic_order": "antiferromagnetic"}, "run_times": {"this_property": ["Our DFT code, r²SCAN+rVV10 single point with Bader charges (16 atoms, 72 k-points, spin-polarised): 3.3 min on 16 vCPUs (Intel Xeon)."]}}